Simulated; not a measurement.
{"property": "formation energy and charge levels of a defect in a 2D semiconductor or insulator", "host": "monolayer SnS₂ (1T)", "formula": "SnS2", "defect": "an adatom of Li", "symbol": "Li_ad", "series": ["Adatoms on monolayer SnS₂, with what is put in changing", "Monolayers with Li as an adatom, with the host changing"], "method": "Plane-wave PAW DFT in our DFT code, on a free-standing monolayer that repeats only in its plane, with no symmetry and no vibrations. r²SCAN+rVV10 made 86 rough relaxations in a cell of 36 sites at one k-point, from different sites, remade bonds, random moves and net spins, and from the lowest neutral shapes among 120 relaxations in the learned potential PET-MAD and in another. r²SCAN+rVV10 relaxed the lowest few at each charge in the main cell of 108 sites at Γ, and HSE06, which has no dispersion here, relaxed the lowest few of those, and each charge's shape at the next. r²SCAN+rVV10 also tried HSE06's lowest. rev-vdW-DF2 relaxed only r²SCAN+rVV10's lowest, or failing that HSE06's. Each of these three functionals has its own lattice, which is held. Forces were brought under 0.025 eV/Å. The charges from −2 to +2 were tried. The screened hybrid is a single point on HSE06's structure. It is r²SCAN with a share of exact exchange that follows the sheet's calculated screening, from 13% at short range to 100% at long range. Spin–orbit coupling is only in the values that name it, which are single points with any moment along the normal. Each listed charge's lowest state in the main cell was tested by our DFT code's search for lower electronic states. A charged cell is corrected to a lone defect by our own form of the dielectric-slab correction (after Komsa and others, Phys. Rev. X 4, 031044), with r²SCAN+rVV10's static polarisabilities and the far atoms' potentials.", "lab_check_and_known_error": "This kind missed its lab check for levels, sites and ionisation energies, and passed it for the type of doping. The levels were measured by tunnelling in Mo and W dichalcogenides on substrates, while these sheets are free, and are themselves uncertain by 0.1 to 0.35 eV. With spin–orbit shifts added, HSE06's one-electron levels missed 21 measured depths by 0.30 eV on average (14% of the gap, against a mark of 10%), mostly by being shallower, and ordered 87% of clearly different pairs rightly. Its charge transition levels missed 12 by 0.29 eV (15%), the screened hybrid's by 0.27 (14%), and both ordered only 55% rightly. HSE06 had the measured type of doping in 24 of 26 cases, and the site, shape or spin in 10 of 14, some of them measured on thicker crystals, and two hosts' ionisation energies missed by 3% on average. Before doubtful measurements were set aside those were 25 of 29, 10 of 15 and, for three hosts, 6%. No formation energy was checked against a measurement. In r²SCAN+rVV10, and mostly in Mo and W dichalcogenides, a cell about twice as large moved formation energies and levels by 0.02 eV on average (under 1% of the mean energy or gap), though a shallow carrier's can move by 0.2. In that functional VASP repeated 49 formation energies to 0.02 eV on average (0.7% of their mean size), and 99 levels to under 0.01 eV (0.3% of the gap). In 59 cases from across this kind, a search with three times the starts found an HSE06 state that was over 0.1 eV lower (4% of a typical gap) at 10 of 195 charges, by up to 0.85 eV, though at none in a Mo or W dichalcogenide.", "definitions": "A defect counts as named while its guests stay near their sites and no other atom leaves its own by most of a bond. Other defects of the same atoms, such as swaps, weren't searched in full. Charge transition levels are thermodynamic, between the lowest shapes and spins found at each charge, and include the weakly screened energy of charging a sheet in vacuum. Of the band gaps, only the screened hybrid's and G₀W₀'s have that energy too, so a level just beyond another method's edge (a negative depth) can be inside a free sheet's gap. The screened hybrid's depths can be a few tenths of an eV too large, as its gap is mostly wider than G₀W₀'s and lacks spin–orbit coupling. A substrate or a dielectric would narrow the gap, and make donors and acceptors shallower. A carrier spreads over the cell if its mean weight on the outer half of the atoms is over 60% of that on all. A charge that is only such a carrier isn't counted, and a method that doesn't hold a charge has no value for its levels. A defect that is positive at mid-gap acts as a donor, and one that is negative as an acceptor, while a neutral one may still be a deep trap. There two charges are given where a level lies within 0.1 eV, and a neutral defect's spread carrier counts as given up. The screening length is 2π times the in-plane polarisability. One-electron levels are Kohn–Sham eigenvalues above that method's valence band, aligned by the far atoms with no charge correction. They're among the ten bands on either side of the last filled one, less those that spread over the cell. Without spin or spin–orbit coupling each holds two electrons. HSE06's solid reservoirs have r²SCAN+rVV10's cells, which are scaled to its own minimum unless they hold layers, chains or molecules. In a limit that is rich in one of the host's elements, the monolayer sets the other's, and no further compound is considered. A method in which the monolayer is unstable against its elements has no such limits. Heights count from the bent sheet, and nearest atoms are in Å from the defect's middle, with z along the normal. Moments are Hirshfeld's. A small v is a vacancy.", "notes": ["Li_ad(-1) is counted, in r²SCAN+rVV10 and the runs that start from it, with another shape. There: One Li lies 1.22 Å beyond the sheet's outer plane of atoms, in line with a site of Sn along the normal, with 3 S at 2.44 Å and 1 Sn at 2.93 Å.", "At the charge +2, r²SCAN+rVV10 didn't hold a further hole at the defect.", "At the charge -2, r²SCAN+rVV10 didn't hold a further electron at the defect."], "host_values": {"lattice_constants_Å": {"HSE06": [3.66], "r²SCAN+rVV10": [3.655], "rev-vdW-DF2": [3.683]}, "bonds_in_HSE06_Å": {"Sn–S": [2.56]}, "band_gap_eV": {"HSE06": 2.52, "screened hybrid": 3.58, "r²SCAN+rVV10": 1.95, "rev-vdW-DF2": 1.48, "r²SCAN+rVV10 with spin–orbit coupling": 1.96, "G₀W₀ from r²SCAN, on HSE06's structure": 3.38}, "valence_band_from_the_vacuum_eV": {"HSE06": -7.44, "screened hybrid": -8.03, "r²SCAN+rVV10": -7.11, "rev-vdW-DF2": -6.95, "r²SCAN+rVV10 with spin–orbit coupling": -7.11}, "static_screening_length_in_r²SCAN+rVV10_Å": 46.2, "carriers_trapped_by_the_perfect_sheet": {"about": "In the same cells and methods, the sheet with no defect was searched for a pair of holes or of electrons that traps itself, from joined atoms and broken bonds, and in HSE06 for a single carrier, from a few distortions. A positive depth means that they are lower trapped than in the band, and a negative one that the state is metastable. No barrier to trapping was calculated, and none of this was checked against a measurement.", "states": [{"carriers": "two holes", "structure_in_HSE06": "Of the host's atoms, these have drawn together: S–S from 3.66 to 2.11 Å. Of the host's atoms, these have drawn apart: S–Sn from 2.56 to 3.73 Å and S–Sn from 2.56 to 3.74 Å. The sheet bends by 0.2 Å across the cell.", "transition": "(+2/0)", "above_the_valence_band_eV": {"HSE06": 0.08, "screened hybrid": 0.51, "r²SCAN+rVV10": -0.37}}]}, "formation_energy_eV_per_formula_unit": {"HSE06": -1.36, "r²SCAN+rVV10": -1.38, "rev-vdW-DF2": -1.11}}, "formation_energy_when_neutral_eV": {"caution": "Some of these results are doubtful; see the notes after them.", "from bcc Li": {"HSE06": -1.01, "r²SCAN+rVV10": -1.24, "rev-vdW-DF2": -1.41}, "notes_on_the_results": {"caution": ["A carrier spreads over the cell, so this value depends on the cell's size. In r²SCAN+rVV10 it moves by +0.17 eV from Γ to the zone's boundary."]}}, "energy_released_as_the_free_neutral_atom_joins_the_sheet_eV": {"HSE06": 2.57, "r²SCAN+rVV10": 2.86, "rev-vdW-DF2": 2.97}, "charge_with_the_Fermi_level_at_mid_gap": {"HSE06": "+1", "screened hybrid": "+1", "r²SCAN+rVV10": "+1", "rev-vdW-DF2": "+1"}, "charges_stable_within_the_gap": {"HSE06": [1, 0], "screened hybrid": [1, 0, -1]}, "charge_transition_levels": [{"transition": "(+1/0)", "caution": "Some of these results are doubtful; see the notes after them.", "from_the_vacuum_eV": {"HSE06": -5.37, "screened hybrid": -5.35, "r²SCAN+rVV10": -5.56, "rev-vdW-DF2": -5.85, "r²SCAN+rVV10 with spin–orbit coupling": -5.56}, "above_the_valence_band_eV": {"HSE06": 2.08, "screened hybrid": 2.68, "r²SCAN+rVV10": 1.55, "rev-vdW-DF2": 1.1, "r²SCAN+rVV10 with spin–orbit coupling": 1.55}, "below_the_conduction_band_eV": {"HSE06": 0.45, "screened hybrid": 0.91, "r²SCAN+rVV10": 0.4, "rev-vdW-DF2": 0.39, "r²SCAN+rVV10 with spin–orbit coupling": 0.4}, "notes_on_the_results": {"caution": ["A carrier spreads over the cell, so this is a shallow, band-like level whose depth is mostly set by the cell's size, above all in the screened hybrid. In r²SCAN+rVV10 it moves by +0.17 eV from Γ to the zone's boundary."]}}, {"transition": "(0/-1)", "caution": "Some of these results are doubtful; see the notes after them.", "from_the_vacuum_eV": {"HSE06": -4.87, "screened hybrid": -4.91, "r²SCAN+rVV10": -4.91, "r²SCAN+rVV10 with spin–orbit coupling": -4.91}, "above_the_valence_band_eV": {"HSE06": 2.57, "screened hybrid": 3.12, "r²SCAN+rVV10": 2.2, "r²SCAN+rVV10 with spin–orbit coupling": 2.21}, "below_the_conduction_band_eV": {"HSE06": -0.05, "screened hybrid": 0.47, "r²SCAN+rVV10": -0.25, "r²SCAN+rVV10 with spin–orbit coupling": -0.25}, "notes_on_the_results": {"caution": ["A carrier spreads over the cell at one of the two charges, so this value depends on the cell's size. In r²SCAN+rVV10 it moves by +0.20 eV from Γ to the zone's boundary. At the charge -1, r²SCAN+rVV10 has another shape or spin than HSE06, and rev-vdW-DF2 starts from that."]}}], "agreement_of_the_methods": "HSE06, r²SCAN+rVV10 and rev-vdW-DF2 agree on the sign of the formation energy from the elements, and span 0.40 eV, or 28% of the largest. HSE06, screened hybrid, r²SCAN+rVV10 and rev-vdW-DF2 agree on its charge at mid-gap. From the vacuum, the 4 functionals' (+1/0) levels span 0.50 eV, or 20% of HSE06's gap. From the vacuum, the 3 functionals' (0/-1) levels span 0.04 eV, or 2% of HSE06's gap.", "states": [{"charge": 1, "method": "HSE06", "net_spin_μB": 0, "structure": "One Li lies 1.37 Å beyond the sheet's outer plane of atoms, in line with a site of S on the sheet's far side along the normal, with 3 S at 2.47 Å.", "Bader_charges_e": ["Li +0.91"], "one_electron_levels_in_the_gap_eV": {"HSE06": [], "r²SCAN+rVV10 with spin–orbit coupling": []}, "charge_correction_eV": 0.7, "nearest_atoms": ["Li 0.00 0.00 2.80", "S -1.79 1.04 1.45", "S 1.80 1.04 1.45", "S 0.00 -2.07 1.45", "Sn 1.84 -1.06 -0.05", "Sn 0.00 2.13 -0.05", "Sn -1.84 -1.06 -0.05"], "next_states_found": [{"higher_by_eV": {"HSE06": 0.03}, "net_spin_μB": 0, "structure": "One Li lies 1.39 Å beyond the sheet's outer plane of atoms, in line with a site of Sn along the normal, with 3 S at 2.48 Å and 1 Sn at 3.04 Å."}]}, {"charge": 0, "method": "HSE06", "net_spin_μB": 1, "structure": "One Li lies 1.33 Å beyond the sheet's outer plane of atoms, in line with a site of S on the sheet's far side along the normal, with 3 S at 2.44 Å.", "Bader_charges_e": ["Li +0.91"], "electrons_spread_over_the_cell": 1, "one_electron_levels_in_the_gap_eV": {"HSE06": [], "r²SCAN+rVV10 with spin–orbit coupling": []}, "nearest_atoms": ["Li 0.00 0.00 2.76", "S 1.78 1.03 1.46", "S -0.01 -2.06 1.46", "S -1.80 1.03 1.46", "Sn 1.84 -1.06 -0.04", "Sn -0.01 2.13 -0.04", "Sn -1.85 -1.06 -0.05"], "next_states_found": [{"higher_by_eV": {"HSE06": 0.06}, "net_spin_μB": 1, "structure": "One Li lies 1.33 Å beyond the sheet's outer plane of atoms, in line with a site of Sn along the normal, with 3 S at 2.44 (×2) and 2.46 Å and 1 Sn at 2.99 Å."}]}, {"charge": -1, "method": "HSE06", "net_spin_μB": 0, "structure": "One Li lies 0.87 Å beyond the sheet's outer plane of atoms, in line with a site of Sn along the normal, with 3 S at 2.41 Å and 1 Sn at 2.79 Å. Of the host's atoms, these have drawn apart: S–Sn from 2.56 to 3.04 Å and S–Sn from 2.56 to 3.05 Å (×2).", "Bader_charges_e": ["Li +0.89"], "one_electron_levels_in_the_gap_eV": {"HSE06": ["1.72: filled, 67% on S, 32% on Sn"], "r²SCAN+rVV10 with spin–orbit coupling": ["1.75 (×2): filled"]}, "charge_correction_eV": 0.53, "nearest_atoms": ["Li 0.00 0.00 2.21", "S 1.98 -1.14 1.43", "S 0.00 2.28 1.44", "S -1.98 -1.14 1.44", "Sn 0.00 0.00 -0.58"]}], "lowest_neutral_shapes_of_the_search": [{"method": "r²SCAN+rVV10, roughly, in the small cell", "above_the_lowest_eV": 0.0, "net_spin_μB": 1, "structure": "One Li lies 1.19 Å beyond the sheet's outer plane of atoms, in line with a site of Sn along the normal, with 3 S at 2.44 Å and 1 Sn at 2.94 Å."}, {"method": "r²SCAN+rVV10, roughly, in the small cell", "above_the_lowest_eV": 0.03, "net_spin_μB": 1, "structure": "One Li lies 1.35 Å beyond the sheet's outer plane of atoms, in line with a site of S on the sheet's far side along the normal, with 3 S at 2.43 and 2.45 (×2) Å."}], "run_times": ["r²SCAN+rVV10 single point in our DFT code (36 atoms): 12 s on 4 vCPUs (AMD EPYC).", "r²SCAN+rVV10 rough relaxations of the search, up to eight in turn, in our DFT code, 19 runs (37 atoms): 37 to 4,543 s each on 4 vCPUs (AMD EPYC, Intel Xeon).", "relaxations with a learned potential, and not DFT (37 atoms): 14 s on one shared H100.", "relaxations with the learned potential PET-MAD, and not DFT (37 atoms): 104 s on 16 vCPUs (AMD EPYC).", "r²SCAN+rVV10 single point in our DFT code, 5 runs (108 to 109 atoms): 27 to 77 s each on 16 vCPUs (AMD EPYC, Intel Xeon).", "r²SCAN+rVV10 relaxation in our DFT code, 13 runs (109 atoms): 53 to 2,591 s each on 16 vCPUs (AMD EPYC, AMD EPYC 9755, Intel Xeon).", "HSE06 single point in our DFT code (108 atoms): 14 s on one H100.", "HSE06 relaxation in our DFT code, 6 runs (109 atoms): 101 to 296 s each on 16 vCPUs (AMD EPYC, Intel Xeon).", "HSE06 relaxation in our DFT code, 4 runs (109 atoms): 13 to 23 s each on one H100.", "HSE06 search for a lower electronic state in our DFT code, 5 runs (109 atoms): 24 to 51 s each on one H100.", "r²SCAN+rVV10 search for a lower electronic state in our DFT code, 5 runs (109 atoms): 84 to 475 s each on 16 vCPUs (AMD EPYC, Intel Xeon).", "screened hybrid single point in our DFT code (108 atoms): 26 s on one H200.", "screened hybrid single point with a search for a lower electronic state in our DFT code, 3 runs (109 atoms): 34 to 87 s each on one H100.", "rev-vdW-DF2 single point in our DFT code (108 atoms): 23 s on 16 vCPUs (AMD EPYC).", "rev-vdW-DF2 relaxation with a search for a lower electronic state in our DFT code, 3 runs (109 atoms): 65 to 135 s each on 16 vCPUs (AMD EPYC, Intel Xeon).", "r²SCAN+rVV10 spin–orbit single point in our DFT code (108 atoms): 13 s on one H200.", "r²SCAN+rVV10 spin–orbit single point with a search for a lower electronic state in our DFT code, 3 runs (109 atoms): 11 to 27 s each on one H100."]}